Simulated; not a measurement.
{"material": "amorphous TeO₂", "defect": "Sr in place of Te", "method": "These results are calculated by density functional theory, in the hybrid HSE06 unless a key names another functional. The film is modelled by 6 periodic cells, with no surface, which were chosen from 8 for a low energy and a wide gap. First the learned potential PET-MAD-S 1.6 quenched them from the melt at about 50 K/ps, with springs to keep hot anions from pairing. r²SCAN then aged each by keeping whichever of over 100 local disturbances lowered it, and r²SCAN+rVV10 relaxed it to zero stress. Plain r²SCAN then relaxed its atoms once more. Each site is a random Te atom of a cell. The film only relaxes about the defect, and isn't melted or annealed with it, so an impurity that was there during growth may be bonded otherwise. Our plane-wave PAW DFT code relaxed each charge at fixed volume and spin, first in r²SCAN (500 eV) from distorted starts and from the neighbouring charges' structures, and then in HSE06 (450 eV) from the best of those, at Γ. Spin–orbit coupling and zero-point motion are left out. Charged cells have Kumagai and Oba's correction, and vertical levels that of Gake et al., both in our own code, with the film's dielectric constants from perturbation theory in r²SCAN, at Γ in one to three of its cells.", "known_error": "In our tests, mostly on vacancies, H and main-group guests in oxides and nitrides, a site's thermodynamic level in HSE06 moved by 0.05 eV in VASP at the same structures (root mean square), by 0.2 in a cell four times as large, and by 0.2 with 60% more starts, which moved a mean of six sites by 0.1. Most hardly moved, and a few by 1 eV or more. Those starts moved HSE06's vertical levels by 0.4 eV, and formation energies in both HSE06 and r²SCAN by 0.2, apart from two sites in Si₃N₄. Where we compared them, HSE06's gaps of such cells lay from about 1.5 eV under measured ones (SiO₂ and AlN) to about 1 over (Nb₂O₅), so whether a level near an edge is in a real film's gap isn't settled.", "check_against_measurements": "In HSE06, eleven vertical levels in amorphous oxides were 0.9 eV from measured absorption, photoemission and detrapping energies (root mean square), which misses our bar of 0.6, though an absorption also has the attraction that these leave out. The error in a change was 1.2 eV, against 2.1 for predicting none. HSE06's thermodynamic levels in two silicate glasses failed against redox potentials in melts: under 80% of pairs were in order, and changes were worse than predicting none. A melt compensates each charge and these cells don't, and the errors follow the defect's charge, by about 1 eV for each unit.", "definitions": "A level is the Fermi level at which two relaxed charges are equal in energy, whatever barrier lies between them. A vertical level keeps the atoms of its first charge, and has no attraction between electron and hole. Each method's edges are its own highest filled and lowest empty levels of the same cell with nothing added. They can be tail states, and they and the film's own traps can lie on the miscoordinated atoms that a fast quench leaves. U is the level at which a charge gains an electron less that at which it loses one. It is given only at sites where every carrier is on or beside the defect, and the spin on the Sr changes in both steps with no bond between anions made or broken, so its mean needn't be the difference of the mean levels. A carrier counts as spread if under about half of it lies in a sphere of 15 atoms' volume. So small a cell can't hold a shallow, hydrogen-like state. A state with no unpaired electron is spin-restricted. Each method has its own state of each charge, which is the lowest that it found, except that one with a spread carrier has to be 0.7 eV lower to count, and one with a carrier trapped elsewhere 0.5 eV. Charges that weren't tried can be lower, as the film itself can trap further carriers. A bond is any contact within 0.45 Å of the covalent radii's sum that no third atom bridges at over 80°. Formation energies have the Fermi level at the method's own valence edge, and exchange atoms with fcc Sr and trigonal Te. They leave out what the glass itself gained, where undoing the defect shows a gain. If the Sr held all the change, its formal valence would be the charge plus 4. An atom's spin or share is that in its Voronoi cell.", "charges_tried": ["0", "−1", "−2"], "site": "6 of 6", "place_angstrom": [5.19, 7.44, 4.88], "bonds_of_the_Te_that_was_there_in_r2scan": "O at 1.97, O at 1.98, O at 2.06, O at 2.18, O at 2.23 Å", "the_host_cells_atoms_by_number_of_bonds_in_r2scan": {"O": {"1": 6, "2": 59, "3": 3}, "Te": {"3": 7, "4": 23, "5": 4}}, "structure_before_relaxing_made_from_the_r2scan_host": {"lattice_angstrom": [[11.893, 0.335, 0.009], [0.335, 11.0, 0.235], [0.012, 0.231, 12.333]], "positions_angstrom": {"O1": [7.55, 8.55, 1.08], "O2": [6.77, 0.76, 7.57], "O3": [0.49, 6.57, 5.17], "O4": [11.77, 10.83, 11.58], "O5": [7.14, 11.31, 1.65], "O6": [11.79, 1.25, 8.59], "O7": [9.92, 4.62, 5.18], "O8": [5.36, 3.52, 10.26], "O9": [9.12, 1.61, 8.93], "O10": [6.45, 7.18, 3.12], "O11": [2.31, 1.28, 10.06], "O12": [8.0, 2.45, 2.32], "O13": [5.99, 5.73, 5.47], "O14": [1.18, 7.8, 7.3], "O15": [2.62, 2.95, 5.1], "O16": [5.87, 5.89, 0.74], "O17": [2.37, 4.57, 7.22], "O18": [4.67, 8.47, 11.64], "O19": [0.33, 5.23, 8.66], "O20": [9.49, 1.94, 4.45], "O21": [5.15, 10.5, 9.87], "O22": [4.75, 3.03, 7.01], "O23": [12.02, 5.08, 3.08], "O24": [9.6, 10.71, 3.03], "O25": [7.17, 8.66, 9.95], "O26": [8.67, 8.79, 7.75], "O27": [10.53, 3.58, 7.85], "O28": [7.69, 4.19, 4.2], "O29": [2.49, 6.7, 11.8], "O30": [4.27, 6.38, 3.49], "O31": [3.87, 4.59, 1.78], "O32": [3.88, 9.08, 4.12], "O33": [2.95, 2.08, 1.41], "O34": [7.34, 9.42, 3.81], "O35": [8.97, 10.5, 5.77], "O36": [11.97, 7.04, 1.03], "O37": [1.68, 7.37, 3.15], "O38": [3.4, 7.02, 5.8], "O39": [10.39, 8.61, 10.47], "O40": [5.71, 2.93, 1.18], "O41": [11.02, 10.19, 7.47], "O42": [11.5, 9.58, 4.54], "O43": [5.98, 11.1, 5.32], "O44": [7.02, 6.63, 7.92], "O45": [2.05, 9.34, 12.25], "O46": [8.48, 6.97, 4.86], "O47": [4.93, 9.66, 1.68], "O48": [6.75, 1.27, 10.22], "O49": [10.68, 5.1, 12.23], "O50": [0.17, 1.71, 5.9], "O51": [1.97, 10.31, 7.0], "O52": [6.76, 5.85, 10.38], "O53": [2.38, 4.11, 10.01], "O54": [2.14, 0.41, 4.41], "O55": [8.4, 6.03, 1.86], "O56": [5.5, 9.28, 7.5], "O57": [9.94, 6.26, 7.27], "O58": [1.45, 4.14, 0.64], "O59": [4.45, 5.66, 8.64], "O60": [4.56, 1.49, 11.74], "O61": [11.83, 10.4, 1.81], "O62": [11.96, 3.03, 10.88], "O63": [12.06, 2.37, 2.12], "O64": [8.02, 4.12, -0.04], "O65": [9.77, 2.14, 0.13], "O66": [2.4, 10.34, 2.27], "O67": [8.94, 10.88, 11.44], "O68": [3.01, 8.86, 9.11], "Te69": [5.48, 11.16, 7.09], "Te70": [7.69, 6.2, 12.4], "Te71": [3.32, 7.79, 0.53], "Te72": [11.39, 11.17, 3.56], "Te73": [8.03, 11.14, 4.19], "Te74": [7.47, 2.13, 0.58], "Te75": [11.85, 6.94, 3.16], "Te76": [4.01, 3.16, 0.29], "Te77": [0.59, 5.75, 12.0], "Te78": [1.16, 2.48, 9.3], "Te79": [8.04, 5.36, 5.77], "Te80": [1.28, 10.76, 0.58], "Te81": [9.39, 3.54, 3.5], "Te82": [11.35, 5.13, 6.92], "Te83": [6.1, 4.81, 8.95], "Te84": [4.83, 1.62, 9.88], "Te85": [1.46, 3.27, 2.43], "Te86": [3.81, 4.18, 5.95], "Te87": [10.31, 9.65, 11.97], "Te88": [1.27, 9.33, 8.45], "Te89": [10.04, 9.01, 6.4], "Te90": [10.11, 3.62, 11.16], "Te91": [8.23, 7.83, 2.92], "Te92": [1.81, 8.01, 5.26], "Te93": [4.98, 8.68, 9.41], "Te94": [2.32, 5.6, 8.85], "Te95": [10.45, 1.68, 7.33], "Te96": [3.95, 10.72, 3.24], "Te97": [8.3, 7.42, 9.07], "Te98": [8.28, 11.15, 9.47], "Te99": [6.38, 9.96, 0.51], "Te100": [1.98, 1.24, 6.09], "Te101": [5.51, 5.2, 2.56], "Sr102": [5.19, 7.44, 4.88]}}, "gap_in_hse06_ev": 3.91, "gap_in_r2scan_ev": 3.09, "levels": [{"charges": "0/−1", "above_valence_edge_in_hse06_ev": 1.71, "below_conduction_edge_in_hse06_ev": 2.2, "above_valence_edge_in_r2scan_ev": 1.17, "notes_on_hse06": ["Here a carrier lies mainly on the film's atoms beyond the defect's first neighbours at charge 0 and −1, in a trap that the film has anyway or that the defect made."]}, {"charges": "−1/−2", "above_valence_edge_in_hse06_ev": 0.9, "below_conduction_edge_in_hse06_ev": 3.01, "above_valence_edge_in_r2scan_ev": 0.5, "notes_on_hse06": ["Here a carrier lies mainly on the film's atoms beyond the defect's first neighbours at charge −1, in a trap that the film has anyway or that the defect made."]}, {"charges": "0/−2", "above_valence_edge_in_hse06_ev": 1.31, "below_conduction_edge_in_hse06_ev": 2.6, "above_valence_edge_in_r2scan_ev": 0.84, "notes_on_hse06": ["Here a carrier lies mainly on the film's atoms beyond the defect's first neighbours at charge 0, in a trap that the film has anyway or that the defect made."]}], "states_in_hse06": [{"charge": "0", "unpaired_electrons": 0, "carriers": "some trapped elsewhere in the film", "lowest_of_the_charges_tried_at_fermi_levels": "below 1.31 eV", "formation_energy_in_r2scan_ev": -5.22, "bonds_of_the_added_Sr": "O at 2.38, O at 2.60, O at 2.61, O at 2.61, O at 2.62, O at 2.76, O at 2.89, O at 3.01 Å", "trapped_pairs": [{"what": "two holes, on a Te that five or six short bonds show to be hexavalent", "mainly_on": [{"atom": "Te86", "from_the_added_atom_angstrom": 3.5, "bonds": "O at 1.81, O at 1.82, O at 1.87, O at 1.94, O at 1.98 Å"}]}], "other_minima": [{"uncorrected_energy_over_this_in_hse06_ev": 1.05, "unpaired_electrons": 2}], "unpaired_electrons_tried_in_either_method": [0, 2], "starts": {"HSE06": 3, "r²SCAN": 25}, "largest_force_ev_per_angstrom": 0.032, "relaxed_positions_of_atoms_that_moved_over_0.15_angstrom": {"O1": [7.54, 8.53, 1.31], "O2": [6.08, 1.23, 7.83], "O3": [0.66, 6.81, 4.65], "O4": [11.92, 10.78, 11.56], "O6": [11.56, 1.32, 8.66], "O8": [5.58, 3.45, 10.21], "O9": [8.79, 1.86, 8.73], "O10": [6.27, 7.06, 3.22], "O11": [1.95, 1.01, 10.29], "O13": [5.59, 5.36, 6.29], "O14": [1.24, 8.27, 6.98], "O15": [1.12, 3.57, 5.27], "O16": [6.02, 5.86, 0.79], "O17": [3.28, 4.21, 7.44], "O18": [4.6, 8.25, 11.55], "O19": [0.67, 5.08, 8.29], "O21": [4.89, 10.5, 10.08], "O22": [3.83, 3.28, 5.0], "O23": [11.79, 5.37, 2.76], "O24": [10.05, 10.26, 3.74], "O25": [7.28, 8.55, 10.15], "O26": [8.8, 8.78, 7.87], "O27": [10.99, 3.57, 7.44], "O29": [2.27, 6.74, 11.8], "O30": [4.2, 5.89, 4.05], "O31": [3.92, 4.88, 1.69], "O32": [4.16, 9.87, 4.64], "O33": [2.85, 2.35, 1.39], "O34": [7.39, 9.3, 4.12], "O35": [8.76, 10.63, 6.05], "O36": [11.59, 7.1, 0.62], "O37": [1.8, 7.26, 2.26], "O38": [2.91, 6.43, 6.23], "O39": [10.65, 8.52, 10.36], "O41": [10.98, 10.41, 7.45], "O42": [12.44, 9.75, 4.63], "O43": [6.49, 11.69, 5.26], "O45": [2.21, 9.37, 12.39], "O46": [8.16, 6.85, 5.14], "O47": [4.91, 9.66, 1.83], "O48": [6.6, 1.05, 10.37], "O49": [10.5, 5.13, 11.96], "O50": [0.17, 1.12, 5.89], "O51": [2.62, 10.71, 7.51], "O52": [7.21, 5.68, 10.29], "O53": [2.46, 3.94, 10.0], "O54": [2.2, 1.19, 4.13], "O56": [5.71, 9.65, 7.24], "O57": [9.9, 6.04, 7.18], "O58": [1.27, 4.27, 0.53], "O59": [4.64, 5.82, 9.2], "O60": [4.47, 1.63, 11.79], "O62": [11.85, 3.23, 10.7], "O63": [11.96, 2.61, 2.19], "O66": [2.38, 10.44, 2.45], "O67": [9.18, 10.92, 10.95], "O68": [2.97, 8.54, 9.23], "Te69": [5.35, 11.38, 6.75], "Te70": [7.81, 6.13, 12.5], "Te71": [3.18, 7.6, 0.64], "Te72": [11.71, 11.16, 3.61], "Te75": [11.9, 7.22, 2.65], "Te77": [0.41, 5.74, 11.74], "Te78": [1.12, 2.27, 9.29], "Te79": [8.4, 5.19, 5.98], "Te82": [11.58, 5.2, 6.61], "Te85": [1.32, 3.55, 2.38], "Te86": [3.93, 4.94, 5.72], "Te87": [10.37, 9.67, 11.73], "Te88": [1.58, 9.58, 8.45], "Te89": [9.97, 9.21, 6.5], "Te90": [9.96, 3.55, 11.02], "Te91": [8.07, 7.67, 3.05], "Te93": [4.9, 8.69, 9.72], "Te94": [2.59, 5.39, 8.82], "Te95": [10.55, 1.67, 7.1], "Te96": [3.94, 11.08, 3.28], "Te98": [8.15, 11.34, 9.29], "Te99": [6.33, 9.88, 0.67], "Te100": [1.92, 1.99, 5.8], "Sr102": [5.8, 7.89, 5.64]}}, {"charge": "−1", "unpaired_electrons": 1, "carriers": "some trapped elsewhere in the film", "formation_energy_in_r2scan_ev": -4.05, "correction_included_in_hse06_ev": 0.06, "bonds_of_the_added_Sr": "O at 2.43, O at 2.58, O at 2.61, O at 2.63, O at 2.66, O at 2.68, O at 2.68, O at 2.81, O at 3.01 Å", "atoms_with_most_spin": [{"atom": "Te86", "spin": 0.31, "from_the_added_atom_angstrom": 3.5, "bonds": "O at 1.81, O at 1.88, O at 1.99, O at 2.06, O at 2.26 Å"}, {"atom": "O22", "spin": 0.18, "from_the_added_atom_angstrom": 5.0, "bonds": "Te at 1.88, Te at 2.25 Å"}, {"atom": "O38", "spin": 0.15, "from_the_added_atom_angstrom": 2.6, "bonds": "Te at 1.89, Te at 2.26, Sr at 2.58 Å"}, {"atom": "O17", "spin": 0.12, "from_the_added_atom_angstrom": 4.8, "bonds": "Te at 1.91, Te at 2.06 Å"}], "other_minima": [{"uncorrected_energy_over_this_in_hse06_ev": 0.3, "unpaired_electrons": 1}], "unpaired_electrons_tried_in_either_method": [1], "starts": {"HSE06": 4, "r²SCAN": 16}, "largest_force_ev_per_angstrom": 0.03, "relaxed_positions_of_atoms_that_moved_over_0.15_angstrom": {"O2": [6.22, 1.18, 7.8], "O3": [0.95, 7.11, 4.76], "O4": [11.98, 10.68, 11.6], "O6": [11.63, 1.38, 8.66], "O8": [5.53, 3.46, 10.22], "O9": [8.86, 1.89, 8.78], "O10": [6.3, 7.05, 3.11], "O11": [2.1, 1.13, 10.15], "O13": [5.37, 5.35, 6.28], "O14": [1.06, 8.25, 7.28], "O15": [1.12, 3.49, 4.93], "O17": [2.79, 4.58, 7.37], "O18": [4.72, 8.29, 11.52], "O19": [0.41, 5.38, 8.49], "O20": [9.62, 1.88, 4.26], "O21": [4.93, 10.5, 9.96], "O22": [3.81, 3.24, 5.18], "O23": [11.94, 5.57, 3.07], "O24": [9.65, 10.51, 3.1], "O27": [11.05, 3.64, 7.55], "O28": [7.77, 4.04, 4.32], "O30": [4.27, 5.89, 3.87], "O31": [3.95, 4.72, 1.66], "O32": [4.13, 9.57, 4.53], "O34": [7.3, 9.31, 3.95], "O36": [11.63, 7.13, 0.78], "O37": [1.99, 7.26, 2.26], "O38": [3.32, 7.23, 6.14], "O39": [10.61, 8.49, 10.41], "O41": [10.85, 10.53, 7.58], "O42": [11.57, 10.02, 4.86], "O43": [6.3, 11.49, 5.3], "O45": [2.32, 9.33, 12.41], "O46": [8.15, 6.77, 5.02], "O48": [6.67, 1.06, 10.35], "O49": [10.5, 5.15, 12.0], "O50": [0.18, 1.2, 5.89], "O51": [2.53, 10.52, 7.42], "O52": [7.06, 5.74, 10.27], "O54": [2.32, 0.99, 4.27], "O56": [5.66, 9.57, 7.31], "O57": [9.84, 6.08, 7.18], "O58": [1.21, 4.3, 0.71], "O59": [4.49, 5.82, 9.2], "O61": [11.93, 10.19, 1.87], "O62": [11.92, 3.19, 10.77], "O63": [11.81, 2.86, 2.49], "O66": [2.41, 10.34, 2.5], "O67": [9.22, 10.92, 11.0], "O68": [2.91, 8.61, 9.41], "Te69": [5.33, 11.32, 6.89], "Te71": [3.32, 7.56, 0.62], "Te75": [12.12, 7.42, 2.8], "Te77": [0.43, 5.76, 11.88], "Te79": [8.35, 5.15, 5.92], "Te80": [1.38, 10.61, 0.72], "Te82": [11.53, 5.31, 6.8], "Te85": [1.27, 3.7, 2.67], "Te86": [3.71, 5.08, 5.6], "Te87": [10.4, 9.64, 11.79], "Te88": [1.52, 9.63, 8.64], "Te89": [10.1, 9.28, 6.44], "Te90": [10.04, 3.56, 11.04], "Te91": [8.07, 7.66, 2.91], "Te92": [2.0, 8.46, 5.58], "Te93": [4.93, 8.67, 9.66], "Te95": [10.59, 1.7, 7.11], "Te96": [3.99, 10.94, 3.31], "Te98": [8.25, 11.35, 9.31], "Te100": [1.98, 2.06, 5.75], "Sr102": [5.77, 7.85, 5.6]}}, {"charge": "−2", "unpaired_electrons": 0, "lowest_of_the_charges_tried_at_fermi_levels": "above 1.31 eV", "formation_energy_in_r2scan_ev": -3.55, "correction_included_in_hse06_ev": 0.19, "bonds_of_the_added_Sr": "O at 2.44, O at 2.49, O at 2.61, O at 2.63, O at 2.66, O at 2.71, O at 2.75, O at 2.80, O at 2.96 Å", "unpaired_electrons_tried_in_either_method": [0], "starts": {"HSE06": 2, "r²SCAN": 7}, "largest_force_ev_per_angstrom": 0.023, "relaxed_positions_of_atoms_that_moved_over_0.15_angstrom": {"O2": [6.29, 1.18, 7.79], "O3": [1.05, 7.24, 4.78], "O4": [11.98, 10.69, 11.63], "O6": [11.66, 1.39, 8.64], "O8": [5.57, 3.42, 10.23], "O9": [8.86, 1.93, 8.92], "O10": [6.34, 7.06, 3.09], "O11": [2.12, 1.15, 10.15], "O13": [5.27, 5.32, 6.28], "O14": [0.95, 8.29, 7.32], "O15": [1.13, 3.48, 4.98], "O17": [2.84, 4.45, 7.52], "O18": [4.72, 8.32, 11.49], "O19": [0.41, 5.4, 8.5], "O20": [9.62, 1.91, 4.24], "O21": [4.88, 10.49, 9.82], "O22": [3.79, 3.14, 5.27], "O23": [12.01, 5.65, 3.17], "O27": [11.1, 3.65, 7.52], "O28": [7.77, 4.06, 4.31], "O30": [4.35, 5.84, 3.82], "O31": [3.98, 4.69, 1.61], "O32": [4.13, 9.61, 4.53], "O34": [7.29, 9.33, 3.92], "O35": [8.84, 10.61, 5.78], "O36": [11.65, 7.17, 0.83], "O37": [2.06, 7.28, 2.28], "O38": [3.37, 7.54, 6.32], "O39": [10.65, 8.47, 10.46], "O41": [10.8, 10.56, 7.59], "O42": [11.47, 10.09, 4.87], "O43": [6.28, 11.53, 5.28], "O45": [2.33, 9.34, 12.43], "O46": [8.18, 6.77, 5.02], "O48": [6.64, 0.98, 10.37], "O49": [10.5, 5.16, 12.02], "O50": [0.18, 1.17, 5.87], "O51": [2.52, 10.38, 7.42], "O52": [7.11, 5.69, 10.21], "O53": [2.3, 4.11, 10.15], "O54": [2.33, 0.99, 4.28], "O56": [5.79, 9.55, 7.26], "O57": [9.85, 6.08, 7.17], "O58": [1.19, 4.34, 0.76], "O59": [4.51, 5.79, 9.29], "O61": [11.94, 10.21, 1.89], "O63": [11.78, 2.95, 2.55], "O66": [2.42, 10.36, 2.5], "O67": [9.19, 10.85, 11.06], "O68": [2.83, 8.58, 9.49], "Te69": [5.39, 11.29, 6.91], "Te71": [3.34, 7.58, 0.64], "Te72": [11.28, 11.36, 3.53], "Te75": [12.22, 7.51, 2.94], "Te77": [0.42, 5.82, 11.93], "Te79": [8.37, 5.16, 5.91], "Te80": [1.38, 10.63, 0.74], "Te82": [11.56, 5.34, 6.8], "Te85": [1.27, 3.76, 2.7], "Te86": [3.6, 5.03, 5.58], "Te87": [10.41, 9.61, 11.84], "Te88": [1.46, 9.59, 8.7], "Te89": [10.09, 9.31, 6.43], "Te91": [8.1, 7.7, 2.88], "Te92": [2.07, 8.67, 5.7], "Te93": [4.88, 8.64, 9.62], "Te94": [2.46, 5.56, 8.98], "Te95": [10.64, 1.72, 7.08], "Te96": [3.99, 10.98, 3.32], "Te98": [8.28, 11.36, 9.34], "Te100": [2.06, 2.08, 5.77], "Sr102": [5.72, 7.79, 5.57]}}]}